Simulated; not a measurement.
{"formula": "Ni2FeGe", "space_group": "P2_1/m", "property": "electric field gradients and quadrupole couplings", "method": {"name": "r²SCAN", "program": "our DFT code", "known_error": "In our tests on 74 crystals, none a known magnet or with a U, 83 quadrupole couplings lay typically 10% from the measured ones, but small ones can be far off, and in four salts with nearly degenerate d orbitals Fe's Mössbauer splittings were mostly 1.6 to 3 times too large."}, "notes": ["The gradients are for atoms at rest. Vzz is the tensor's principal value of largest size. A coupling is the size of eQVzz/h, for the isotope's tabulated quadrupole moment Q (Stone, IAEA, INDC(NDS)-0833, 2021). A site's number counts its element's sites in the structure's order.", "The gradients are those of the magnetic state, whose order, uneven filling of the orbitals or slight distortion can give a site a gradient or an asymmetry that the structure's symmetry forbids. Where it makes a site's atoms differ, the largest is given. An NQR line leaves out the hyperfine field of that order, which would split it.", "The remaining notes are on the crystal's structure and ground state.", "r²SCAN puts the magnetic metals Cr, Fe and Co too low in energy beside many of their compounds, so one that has been made can seem unstable, most of all where that element is among its competing phases.", "r²SCAN can give a metal moments that are too large, or that the real one lacks, and can choose the wrong order."], "caution": "Some of these results are doubtful; see the notes after them.", "structure": {"cell": {"a": 4.429, "b": 4.111, "c": 5.063, "beta": 90.5}, "sites": [["Ni", "2e", 0.1561, 0.25, 0.2376], ["Ni", "2e", 0.6669, 0.25, 0.5009], ["Fe", "2e", 0.6565, 0.25, 0.9982], ["Ge", "2e", 0.1684, 0.25, 0.7257]], "relaxed_in": "r²SCAN", "starting_structure": "a calculated one from the Alexandria database"}, "values": {"sites": {"Ni1": {"Vzz_1e21_V_per_m2": 2.68, "asymmetry": 0.42, "isotope": "61Ni", "quadrupole_coupling_size_MHz": 10.5, "highest_NQR_line_MHz": 5.4}, "Ni2": {"Vzz_1e21_V_per_m2": -0.71, "asymmetry": 0.81, "isotope": "61Ni", "quadrupole_coupling_size_MHz": 2.8, "highest_NQR_line_MHz": 1.55}, "Fe": {"Vzz_1e21_V_per_m2": 2.67, "asymmetry": 0.98}, "Ge": {"Vzz_1e21_V_per_m2": 2.46, "asymmetry": 0.25, "Vzz_axis": "along c (towards a neighbouring Ni)", "isotope": "73Ge", "quadrupole_coupling_size_MHz": 11.7, "highest_NQR_line_MHz": 1.93}}}, "ground_state": {"method": "r²SCAN", "program": "our DFT code", "energy_above_hull_meV_per_atom": 67, "magnetic_order": "antiferromagnetic"}, "notes_on_the_results": {"notes": ["By Löwdin's projections, Ge's p orbital along the axis of Vzz holds 1.08 electrons, and the two across it 1.14 each on average. These counts move charge from anions to cations, so they compare only between sites with like neighbours, and to about 0.03 electron. In our tests an imbalance of under 0.2 electron followed the gradient poorly.", "The gradient at Ni1 and Ni2 is less sure than the known error says. In our repeats of gradients over 0.3 × 10²¹ V/m² that passed our other checks, our DFT code's and VASP's sizes differed by over a quarter at 17 of 48 sites of Ni and 12 of 44 of Ir, against 4% of all others.", "At Ni1, Ni2 and Fe, a coarser mesh of k-points may change the gradient by up to a quarter, or by 0.04 × 10²¹ V/m² where it is small.", "Where the asymmetry is near 1, Vzz's sign and axis say little.", "The remaining notes are on the crystal's structure and ground state.", "Another structure of this formula, one built by analogy with a form of Co₂FeGe, in space group Fm-3m, lies 6 meV per atom below the crystal."]}, "run_times": {"this_property": ["Our DFT code, r²SCAN single point with electric field gradients, 2 runs (16 atoms, spin-polarised): 90 s (480 k-points) and 6.9 min (1,008 k-points) on 16 vCPUs (Intel Xeon).", "Our DFT code, r²SCAN single point (16 atoms, 480 k-points, spin-polarised): 3.5 min on 16 vCPUs (Intel Xeon).", "Together these used 3.2 vCPU-hours."]}}